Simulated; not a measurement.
{"formula": "CoMnP4O12", "space_group": "C2/c", "property": "effective masses", "method": {"name": "r²SCAN+U without spin–orbit coupling or phonons, as the bare bands' conductivity masses, averaged over each edge's carriers at 300 K", "program": "The DFT code and BoltzTraP2 26.3.1"}, "notes": ["A carrier's mass is the harmonic mean over directions.", "The distance to the next band is the least at one k-point, among the states within 0.1 eV of the edge.", "The moments are held in their order, which a real crystal may have lost at 300 K. Another order, even of nearly the same energy, can halve or double a heavy mass.", "Values are capped at 50 mₑ. A heavier mass is only rough, and the interpolation's noise can make it far too light.", "These masses can depend strongly on the U, and with the same U two codes differed by a quarter in one of our tests. Real carriers in such a crystal may hop as small polarons, which are left out.", "The remaining notes are on the crystal's structure and ground state.", "In our tests on oxides, the gap in r²SCAN with a U missed measured ones by 0.5 eV on average, and was about as often too wide as too narrow.", "r²SCAN+U can choose the wrong magnetic order, or give one to a crystal that really has none."], "caution": "Some of these results are doubtful; see the notes after them.", "structure": {"cell": {"a": 11.941, "b": 8.427, "c": 10.002, "beta": 118.78}, "sites": [["Co", "4c", 0.25, 0.25, 0], ["Mn", "4e", 0, 0.5498, 0.25], ["P", "8f", 0.0078, 0.2317, 0.4757], ["P", "8f", 0.1948, 0.0057, 0.6971], ["O", "8f", 0.0357, 0.3736, 0.4116], ["O", "8f", 0.0505, 0.2507, 0.9207], ["O", "8f", 0.0794, 0.1131, 0.1605], ["O", "8f", 0.1372, 0.1327, 0.5619], ["O", "8f", 0.2047, 0.4177, 0.8235], ["O", "8f", 0.2331, 0.0795, 0.8463]], "relaxed_in": "r²SCAN+U (U = 2.3 eV on Co and 1.7 eV on Mn)", "starting_structure": "a guess, made by putting other elements into another crystal's structure, and relaxing or resizing it with learned potentials"}, "values": {"electron_mass_mₑ": "over 50", "electron_masses_by_direction_mₑ": {"along [101]": "over 50", "at 11° from [10−1]": "over 50", "along b": "over 50"}, "electron_density_of_states_mass_mₑ": 21, "effective_density_of_conduction_states_at_300_K_per_cm3": 2.4e+21, "distance_to_the_next_conduction_band_of_its_spin_eV": 0.0, "hole_mass_mₑ": "over 50", "hole_masses_by_direction_mₑ": {"at 9° from [101]": 47, "across that direction": "over 50"}, "hole_density_of_states_mass_mₑ": 17, "effective_density_of_valence_states_at_300_K_per_cm3": 1.8e+21, "distance_to_the_next_valence_band_of_its_spin_eV": 0.0}, "ground_state": {"method": "r²SCAN+U", "program": "dft", "energy_above_hull_meV_per_atom": 0, "magnetic_order": "antiferromagnetic"}, "notes_on_the_results": {"notes": ["Electrons: 54 mₑ along [101], 2600 at 11° from [10−1] and 8900 along b, with a harmonic mean of 160. Their density-of-states mass, with all bands and valleys, is 21.1 mₑ. At the edge's own wavevector, the next band of its spin lies 0.04 eV higher. Among the states within 0.1 eV of the edge, that vertical distance falls to zero.", "Holes: 46.7 mₑ at 9° from [101] and 160 across that direction, with a harmonic mean of 89. Their density-of-states mass, with all bands and valleys, is 17.4 mₑ. At the edge's own wavevector, the next band of its spin lies 0.04 eV lower. Among the states within 0.1 eV of the edge, that vertical distance falls to zero.", "The magnetic cell is twice as large as the crystal's primitive cell. That folds the bands, so the next band can be the same one, brought from another wavevector.", "The interpolation failed our checks on a uniform k-mesh of 64 points, so these masses are from one of 180, with any finer points near the band edges."], "on_the_method": {"known_error": "We have no test on magnets or on bands as narrow as its electrons' and holes', whose masses depend strongly on the functional and the U, and whose real carriers often hop as small polarons."}}, "run_times": {"this_property": ["r²SCAN+U single point with band energies, 13 runs (72 atoms, 60 k-points, spin-polarised): from 61 s (bands at 1 k-point) to 6.3 min (bands at 160 k-points) on 16 vCPUs (AMD EPYC), summing to 59 min.", "BoltzTraP2, band interpolation and Boltzmann transport, 2 runs (72 atoms, 16 bands): 4 s (36 irreducible k-points) and 4 s (153 irreducible k-points) on 4 vCPUs (Intel Xeon).", "Together these used 16 vCPU-hours."]}}